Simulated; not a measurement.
{"formula": "Pd4Pt4Cu", "space_group": "I4/mmm", "property": "electric field gradients and quadrupole couplings", "method": {"name": "r²SCAN", "program": "our DFT code", "known_error": "These runs use's own PAW data, which differ from the ground state's."}, "notes": ["The gradients are for atoms at rest. Vzz is the tensor's principal value of largest size. A coupling is the size of eQVzz/h, for the isotope's tabulated quadrupole moment Q (Stone, IAEA, INDC(NDS)-0833, 2021).", "Spin–orbit coupling is left out, which can move the gradients at and beside Pt. In our tests it moved some heavy elements' by next to nothing, and Bi's in Bi₂Se₃ by over half.", "We haven't compared a gradient at Pt with measurement, so the known error doesn't cover it."], "caution": "Some of these results are doubtful; see the notes after them.", "structure": {"cell": {"a": 8.229, "c": 3.919}, "sites": [["Pd", "8i", 0.3288, 0, 0], ["Pt", "8h", 0.3369, 0.3369, 0], ["Cu", "2a", 0, 0, 0]], "relaxed_in": "r²SCAN", "starting_structure": "a calculated one from the Alexandria database"}, "values": {"sites": {"Pd": {"Vzz_1e21_V_per_m2": -3.51, "asymmetry": 0.68, "isotope": "105Pd", "quadrupole_coupling_size_MHz": 56.0, "highest_NQR_line_MHz": 15.6}, "Pt": {"Vzz_1e21_V_per_m2": 4.79, "asymmetry": 0.06, "Vzz_axis": "at right angles to c"}, "Cu": {"Vzz_1e21_V_per_m2": -0.75, "asymmetry": 0.0, "isotope": "63Cu", "quadrupole_coupling_size_MHz": 4.0, "highest_NQR_line_MHz": 2.0}}}, "ground_state": {"method": "r²SCAN", "program": "our DFT code", "energy_above_hull_meV_per_atom": 26, "magnetic_order": "none"}, "notes_on_the_results": {"notes": ["Among the atoms of Pt, Vzz lies along 2 different directions.", "By Löwdin's projections in our DFT code, Pt's d orbitals hold 9.00 electrons, and dxy + dx²−y² − (dxz + dyz)/2 − dz² is +0.10, with z along the axis of Vzz. These counts move charge from anions to cations, so they compare only between sites with like neighbours, and to about 0.03 electron. A positive imbalance makes Vzz more positive, but uneven p orbitals, which aren't counted, often outweigh it.", "The gradient at Pd and Pt is what is left of large parts that cancel. In our repeats of gradients over 0.3 × 10²¹ V/m² that passed our other checks, our DFT code's and VASP's sizes differed by over a quarter at 3 of 36 sites of Pd.", "At Pd and Cu, a coarser mesh of k-points may change the gradient by up to a quarter, or by 0.04 × 10²¹ V/m² where it is small."]}, "run_times": {"this_property": ["Our DFT code, r²SCAN single point with electric field gradients (9 atoms, 3,000 k-points): 1.8 min on 4 vCPUs (Intel Xeon).", "Our DFT code, r²SCAN single point with electric field gradients on a coarser k-mesh as a check (9 atoms, 1,536 k-points): 81 s on 4 vCPUs (Intel Xeon).", "Our DFT code, r²SCAN single point (9 atoms, 648 k-points): 28 s on 4 vCPUs (AMD EPYC).", "Together these used 14 vCPU-minutes."]}}